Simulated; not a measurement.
{"material": "A free film of cubic (Fm-3m) ZrO2 with (100) faces, 5 layers of cations thick, at its crystal's own lattice, bare", "series": ["A free film of ZrO2 with faces that come from the fluorite cube's {100}, 5 layers of cations thick, at its crystal's own lattice, bare. What changes is the phase and its face.", "A free film of cubic (Fm-3m) ZrO2 with (100) faces, at its crystal's own lattice, bare. What changes is the thickness.", "A free film of a compound in the phase cubic (Fm-3m) with (100) faces, 5 layers of cations thick, at its crystal's own lattice, bare. What changes is the compound."], "method": "Plane-wave PAW DFT in VASP 6.6.1, with static nuclei and a 600 eV cutoff, on a neutral periodic film of Zr10O20 with 14 Å of vacuum and a dipole correction. It was cut from the crystal's r²SCAN+rVV10 structure (indexed on a cell of 5.080, 5.080 and 5.080 Å at 90.0°, 90.0° and 90.0°), with a face of 5.080 × 5.080 Å at 90.0°. Energies are on a 2×2 k-mesh that is shifted off Γ. Levels are on a 2×2 one with Γ, which can miss a band's edge, and so are HSE06's energies, as differences from r²SCAN+rVV10's. One-shot HSE06 is HSE06's energy and levels on r²SCAN+rVV10's orbitals, without self-consistency. There is no vibrational energy, substrate or electrode. The learned potential PET-MAD, with an electrostatic term of ours, relaxed 169 arrangements of a face on 1 cut between the layers of cations, with the inside held, and then 37 whole films. It also relaxed 3 starts made from the forms that like films take at another thickness or strain, in a smaller cell or in a like compound. With steps from PET-MAD, r²SCAN+rVV10 relaxed 4 structures, and this is the lowest that keeps the phase. The others ended -0.23, +0.78 and -2.02 eV from it. No larger cell was searched, and no other phase unless this film or a like one fell into it. It was held to the symmetry that it was cut with. The other functionals' values are single points on that structure and on its crystal's. By our own marks, a film keeps its phase if at most a twentieth of its middle layers' bonds break, as few are new, and as vectors they lie within 0.11 Å of the crystal's on average. A bond that moves by over 1.2 Å counts as broken.", "known_errors": ["r²SCAN+rVV10's bare surface energies, as means over Wulff shapes, against 17 measured on oxides, nearly all by calorimetry on powders: 28% off on average (our mark is 25%), and 7 are too large in size; the changes between them are 79% off (mark 50%), and 37 of 49 go the right way. This missed our marks. The measurements disagree too: monoclinic ZrO2 has 3.45 J/m² by its heat of solution (Radha et al., 2009), and 1.93 by that of adsorbing water (Drazin and Castro, 2015).", "r²SCAN+rVV10's shifts of the outer atoms, against 18 from diffraction on TiO2, Al2O3, MgO and ZnO: 64% off on average (our mark is 40%), and 12 are too large in size; 16 of 18 have the right sign. This missed our marks.", "The crystals' ionisation energies in HSE06, one-shot or self-consistent, against 9 from photoemission on oxides and GaN: 7% off on average (our mark is 10%), and 3 are too large in size; the changes between them are 71% off (mark 50%), and 24 of 27 go the right way. This missed our marks.", "A search with twice the effort, from another seed, found a lower form, by over 0.02 J/m², in 0 of 40 bare films that keep their phase. The largest gain was 0.00 J/m², or 0% of their mean surface energy.", "The records give the forms so found, but a film with no such start may have missed as much.", "In PBEsol, Quantum ESPRESSO's energies for each area differ from VASP's by 1.1% on average, in 82 of our bare films.", "On average over the 319 of our bare ZrO2 films that had both, one-shot HSE06 differs from self-consistent HSE06 by 0.2% in the energy for each area, +0.05 eV (+0.6%) in the ionisation energy and +0.12 eV (+2.4%) in the gap."], "thickness_at_the_crystal's_density_nm": 1.27, "r²SCAN+rVV10_phase": "Of the 32 bonds that its middle has as cut, it has broken 0, and it has made 0 new. As vectors they lie 0.10 Å from the crystal's. The coordination there is 7.8. So it keeps its phase, but only while its symmetry is held. Without its symmetry, the lowest film that was found lies 2.02 eV a cell (202 meV per cation) lower in r²SCAN+rVV10, at the same lattice. Of the 32 bonds that that one's middle has as cut, it has broken 0, and it has made 0 new. As vectors they lie 0.32 Å from the crystal's. The coordination there is 6.0. So it has left its phase, as it was cut. Of the compound's crystals that we calculated, each turned and strained to fit, the nearest to its middle is tetragonal (P4₂/nmc), with the atoms a root-mean-square 0.04 Å off, and the next is cubic P-43m (the rhombohedral R3m phase before any strain), at 0.19 Å.", "energies": {"about": "The film's energy over that of its crystal, for the area of its two faces, so it's their mean.", "surface_energy_J_per_m2": {"r²SCAN+rVV10": 2.03, "r²SCAN": 1.755, "PBEsol": 1.727, "LDA": 2.069, "one-shot HSE06": 1.682, "HSE06": 1.686, "spread_as_percent_of_the_main_value": 19}, "the_compound's_usual_phase": "monoclinic (P2₁/c)", "the_film's_energy_over_that_phase's_crystal_meV_per_cation": {"r²SCAN+rVV10": 791.9, "r²SCAN": 732.9, "PBEsol": 699.6, "LDA": 761.5, "one-shot HSE06": 716.1, "HSE06": 713.0}, "its_own_crystal's_part_of_that_meV_per_cation": {"r²SCAN+rVV10": 138.1, "r²SCAN": 167.6, "PBEsol": 143.3, "LDA": 94.9, "one-shot HSE06": 174.4, "HSE06": 169.9}}, "r²SCAN+rVV10_stress": {"about": "The film's stress beyond its crystal's, as the mean of its two faces. It's positive where a face would shrink, and x is along the cell's first axis.", "surface_stress_N_per_m": {"xx": 3.3, "yy": 3.3, "xy": 6.02}}, "levels_eV": {"the_top's_vacuum_over_the_bottom's": {"r²SCAN+rVV10": 0.0, "r²SCAN": 0.0, "PBEsol": 0.0, "LDA": 0.0, "HSE06": 0.0}, "about_the_edges": "Against the vacuum beside each face. The film's own edges are its last filled and first empty levels, wherever in the film they lie. The crystal's edges are those of the bulk, placed by the mean potential at the middle layers' cations, so they leave out surface states and confinement.", "the_film's_own_edges": {"r²SCAN+rVV10": {"top": {"ionisation_energy": 7.45, "electron_affinity": 3.95}, "bottom": {"ionisation_energy": 7.45, "electron_affinity": 3.95}, "gap": 3.5}, "one-shot HSE06": {"top": {"ionisation_energy": 8.19, "electron_affinity": 3.5}, "bottom": {"ionisation_energy": 8.19, "electron_affinity": 3.5}, "gap": 4.69}, "HSE06": {"top": {"ionisation_energy": 8.21, "electron_affinity": 3.58}, "bottom": {"ionisation_energy": 8.21, "electron_affinity": 3.58}, "gap": 4.62}}, "the_crystal's_edges": {"r²SCAN+rVV10": {"top": {"ionisation_energy": 7.91, "electron_affinity": 4.06}, "bottom": {"ionisation_energy": 7.91, "electron_affinity": 4.06}, "gap": 3.85}, "one-shot HSE06": {"top": {"ionisation_energy": 8.61, "electron_affinity": 3.56}, "bottom": {"ionisation_energy": 8.61, "electron_affinity": 3.56}, "gap": 5.05}, "HSE06": {"top": {"ionisation_energy": 8.66, "electron_affinity": 3.7}, "bottom": {"ionisation_energy": 8.66, "electron_affinity": 3.7}, "gap": 4.97}}}, "r²SCAN+rVV10_structure": {"about": "Coordinations are Hoppe's effective ones, with their weighted bond lengths. An anion's charge is Bader's, with its hydrogens'. A face's anions are those down to 1.2 Å under its outer layer of cations.", "space_group_within_0.05_A": "Pmmm", "its_cut_leaves_two_like_faces": true, "the_crystal": {"coordination": 8.0, "bond_A": 2.2, "bader_charge_e": 2.71, "anions": ["8 O on 4 cations at 2.20 Å, -1.36 e"]}, "layers_of_cations_from_the_top": {"coordination": [5.1, 7.2, 7.8, 7.2, 5.1], "bond_A": [2.087, 2.18, 2.204, 2.18, 2.087], "bader_charge_e": [2.6, 2.69, 2.71, 2.69, 2.6]}, "spacings_between_them_A": [2.615, 2.561, 2.561, 2.615], "their_changes_from_the_crystal's_percent": [3.0, 0.8, 0.8, 3.0], "each_face's_anions_and_any_foreign_ones_inside": {"top": ["2 O on 2 cations at 2.04 Å, -1.26 e", "2 O on 4 cations at 2.24 Å, -1.35 e"], "bottom": ["2 O on 2 cations at 2.04 Å, -1.26 e", "2 O on 4 cations at 2.24 Å, -1.35 e"]}, "cell_A": [[5.08, 0.0, 0.0], [0.0, 5.08, 0.0], [0.0, 0.0, 26.3]], "fractional_positions": {"O": "0.2500 0.2500 0.7337; 0.7500 0.7500 0.7337; 0.7500 0.2500 0.6590; 0.2500 0.7500 0.6590; 0.7500 0.7500 0.6374; 0.2500 0.2500 0.6374; 0.2500 0.7500 0.5528; 0.7500 0.2500 0.5528; 0.2500 0.2500 0.5453; 0.7500 0.7500 0.5453; 0.7500 0.7500 0.4547; 0.2500 0.2500 0.4547; 0.7500 0.2500 0.4472; 0.2500 0.7500 0.4472; 0.2500 0.2500 0.3626; 0.7500 0.7500 0.3626; 0.2500 0.7500 0.3411; 0.7500 0.2500 0.3411; 0.7500 0.7500 0.2663; 0.2500 0.2500 0.2663", "Zr": "0.0000 0.0000 0.6968; 0.5000 0.5000 0.6968; 0.0000 0.5000 0.5974; 0.5000 0.0000 0.5974; 0.0000 0.0000 0.5000; 0.5000 0.5000 0.5000; 0.0000 0.5000 0.4026; 0.5000 0.0000 0.4026; 0.0000 0.0000 0.3032; 0.5000 0.5000 0.3032"}}, "run_times": ["a crystal's r²SCAN+rVV10 relaxation in VASP, with steps from PET-MAD, 2 runs (12 atoms): 330 to 446 s each on 8 vCPUs (Intel Xeon).", "a search of the faces with the learned potential PET-MAD, 2 runs (30 atoms): 251 to 306 s each on 16 vCPUs (AMD EPYC).", "a film's r²SCAN+rVV10 relaxation in VASP, with steps from PET-MAD, 4 runs (30 atoms): 367 to 1,437 s each on 16 vCPUs (AMD EPYC, Intel Xeon).", "relaxations with the learned potential PET-MAD (30 atoms): 47 s on 8 vCPUs (AMD EPYC).", "a film's single points in VASP, in r²SCAN+rVV10, r²SCAN, PBEsol and the LDA, with Bader's charges by critic2 (30 atoms): 301 s on 16 vCPUs (AMD EPYC).", "a film's one-shot HSE06 single point in VASP, after one in r²SCAN+rVV10 (30 atoms): 238 s on 16 vCPUs (AMD EPYC).", "a film's HSE06 single point in VASP, after one in r²SCAN+rVV10 (30 atoms): 1,901 s on 16 vCPUs (Intel Xeon).", "a crystal's single points in VASP, in r²SCAN+rVV10, r²SCAN, PBEsol and the LDA, with Bader's charges by critic2, 2 runs (12 atoms): 178 to 314 s each on 8 vCPUs (AMD EPYC).", "a crystal's one-shot HSE06 single point in VASP, after one in r²SCAN+rVV10, 3 runs (12 atoms): 119 to 197 s each on 8 vCPUs (AMD EPYC).", "a crystal's HSE06 single point in VASP, after one in r²SCAN+rVV10 (12 atoms): 698 s on 16 vCPUs (AMD EPYC).", "a crystal's HSE06 single point in VASP, after one in r²SCAN+rVV10, 2 runs (12 atoms): 572 to 1,148 s each on 32 vCPUs (AMD EPYC, Intel Xeon).", "a crystal's r²SCAN+rVV10 relaxation in VASP, with steps from PET-MAD, 10 runs (12 to 24 atoms): 274 to 1,537 s each on 16 vCPUs (AMD EPYC, Intel Xeon).", "a crystal's single points in VASP, in r²SCAN+rVV10, r²SCAN, PBEsol and the LDA, with Bader's charges by critic2 (12 atoms): 179 s on 16 vCPUs (AMD EPYC)."]}